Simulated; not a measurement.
{"formula": "CaNiAl2", "space_group": "Cmcm", "property": "Bader charges", "method": {"name": "r²SCAN, with Bader's analysis of the density", "program": "our DFT code", "known_error": "In our tests on over 100 crystals, our DFT code's and VASP's mean charges of an element differed by 0.01 e in the median, and by about 0.3 e at most, in perchlorates, where our DFT code's match a calculation with all the electrons."}, "notes": ["A Bader charge is not an oxidation state: in a salt it's usually smaller, and in an alloy it also counts how the atoms share the space.", "Our own script averages the atoms' charges, and gives any maximum of the density on a bond between two like atoms of a non-metal or metalloid to those atoms.", "Electrons between the atoms, as in an electride, count as an atom's unless the density has a maximum there."], "values": {"mean_charges_e": {"Ca": 1.34, "Ni": -2.96, "Al": 0.81}, "mean_basin_volumes_Å3": {"Ca": 14.3, "Ni": 28.5, "Al": 15.9}}, "structure": {"cell": {"a": 4.048, "b": 10.452, "c": 7.042}, "sites": [["Ca", "4c", 0, 0.0503, 0.25], ["Ni", "4c", 0, 0.7799, 0.25], ["Al", "8f", 0, 0.3269, 0.0593]], "relaxed_in": "r²SCAN", "starting_structure": "a calculated one from the Alexandria database"}, "ground_state": {"method": "r²SCAN", "program": "our DFT code", "energy_above_hull_meV_per_atom": 0, "magnetic_order": "none"}, "run_times": {"this_property": ["Our DFT code, r²SCAN single point with Bader charges (8 atoms, 576 k-points): 28 s on 4 vCPUs (AMD EPYC)."]}}